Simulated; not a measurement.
{"formula": "MnCu3Zn12", "space_group": "P4/mmm", "property": "magnetic ground state among collinear orders", "method": {"name": "r²SCAN", "program": "dft", "known_error": "On metals of V to Ni other than oxides and halides in our tests, it told rightly whether a magnet has a net moment or is an antiferromagnet in 82 of 96, made strong magnets' net moments 14% too large on average, and gave moments to 13 of 22 that have no magnetic order. Its competing phases and elements may have used any of our builds. Put on one zero, their energies agreed within 0.13 meV per atom in nine of ten, but about one magnetic run in fifty ended in another state."}, "notes": ["The moments are spins alone, and a site's is that within a sphere whose radius is about 0.4 of its atom's shortest bond.", "A label such as Zn1 counts that element's sites, in the structure's order.", "Moments that are too large can reverse the polarisation's sign, as they do in iron.", "In our tests r²SCAN made most magnetic metals' net moments too large, a few by over half. A weak moment can be several times too large, and even a large one may not be real."], "caution": "Some of these results are doubtful; see the notes after them.", "structure": {"cell": {"a": 3.789, "c": 14.831}, "sites": [["Mn", "1a", 0, 0, 0], ["Cu", "1b", 0, 0, 0.5], ["Cu", "2g", 0, 0, 0.2518], ["Zn", "1c", 0.5, 0.5, 0], ["Zn", "1d", 0.5, 0.5, 0.5], ["Zn", "2h", 0.5, 0.5, 0.2533], ["Zn", "4i", 0, 0.5, 0.1292], ["Zn", "4i", 0, 0.5, 0.3761]], "relaxed_in": "r²SCAN", "starting_structure": "a calculated one from the Alexandria database"}, "values": {"magnetic_order": "ferromagnetic", "kind_of_order_is_decided_in_this_method": false, "net_moment_μB_per_formula_unit": 3.15, "magnetisation_T": 0.17, "site_moments_μB": {"Mn": 3.5, "Zn1": -0.08, "Zn4": -0.04}, "spin_polarisation_at_fermi_level_percent": -22, "list_of_orders": [{"order": "spins opposed in none of the Mn–Mn pairs at 3.81 Å and all at 14.64 Å", "energy_meV_per_magnetic_atom": -0.4}, {"order": "parallel spins", "energy_meV_per_magnetic_atom": 0}, {"order": "spins opposed in 1/4 of the Mn–Mn pairs at 3.81 Å and none at 14.64 Å", "energy_meV_per_magnetic_atom": 24}, {"order": "spins opposed in half of the Mn–Mn pairs at 3.81 Å and all at 14.64 Å", "energy_meV_per_magnetic_atom": 43}, {"order": "spins opposed in all of the Mn–Mn pairs at 3.81 Å and none at 14.64 Å", "energy_meV_per_magnetic_atom": 64}]}, "ground_state": {"method": "r²SCAN", "program": "dft", "energy_above_hull_meV_per_atom": 32}, "notes_on_the_results": {"notes": ["By their coarse meshes of k-points, the list's energies can be several meV off.", "The polarisation is averaged over about 0.1 eV, and is negative since it favours the minority spin.", "The magnetic order is undecided, since the lowest states are too close to rank with confidence. One of them has opposed spins and no net moment, and the values are for another.", "No state is clearly lower than this one, of those found from seven collinear starts. The list's distances and energies, per Mn, are from rougher runs with fewer k-points, on the structure relaxed from parallel spins. With the two compared states relaxed and with the full k-points, the best other state lies 0.2 meV per Mn lower. That is so slight that parallel spins are shown by convention. The list leaves out further states, from +50 up."]}}